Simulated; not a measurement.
{"formula": "YFeO3", "space_group": "P6_3cm", "property": "magnetic ground state among collinear orders", "method": {"name": "r²SCAN+U (U = 2.5 eV on Fe)", "program": "dft", "known_error": "On oxides and halides with a U in our tests, it told rightly whether a magnet has a net moment or is an antiferromagnet in 158 of 184, missed measured ordered moments by 0.3 μB on average, and gave an order to 10 of 11 that really have none. Its competing phases and elements may have used any of our builds. Put on one zero, their energies agreed within 0.13 meV per atom in nine of ten, but about one magnetic run in fifty ended in another state."}, "notes": ["The moments are spins alone, and a site's is that within a sphere whose radius is about 0.4 of its atom's shortest bond.", "A label such as O1 counts that element's sites, in the structure's order.", "In our tests on oxides, the gap in r²SCAN with a U missed measured ones by 0.5 eV on average, and was about as often too wide as too narrow."], "caution": "Some of these results are doubtful; see the notes after them.", "values": {"magnetic_order": "antiferromagnetic", "kind_of_order_is_decided_in_this_method": false, "net_moment_μB_per_formula_unit": 0.0, "site_moments_μB": {"Fe": [3.86, -3.86], "O1": [0.08, -0.08], "O2": [0.08, -0.08], "O3": [0.11, -0.11], "O4": [0.12, -0.12]}, "list_of_orders": [{"order": "spins opposed in 2/3 of the Fe–Fe pairs at 3.52 Å, none at 6.10 Å and 5/9 at 6.21 Å", "energy_meV_per_magnetic_atom": -125}, {"order": "the ground state's order (spins opposed in 2/3 of the Fe–Fe pairs at 3.52 Å, 2/3 at 6.10 Å and 1/3 at 6.21 Å)", "energy_meV_per_magnetic_atom": -125}, {"order": "spins opposed in 2/3 of the Fe–Fe pairs at 3.52 Å, none at 6.10 Å and 4/9 at 6.21 Å", "energy_meV_per_magnetic_atom": -125}, {"order": "spins opposed in 2/3 of the Fe–Fe pairs at 3.52 Å, 2/3 at 6.10 Å and 2/3 at 6.21 Å", "energy_meV_per_magnetic_atom": -125}, {"order": "parallel spins", "energy_meV_per_magnetic_atom": 0}]}, "structure": {"cell": {"a": 6.075, "c": 11.754}, "sites": [["Y", "2a", 0, 0, 0], ["Y", "4b", "1/3", "2/3", 0.0425], ["Fe", "6c", 0.3341, 0, 0.2753], ["O", "2a", 0, 0, 0.2974], ["O", "4b", "1/3", "2/3", 0.2571], ["O", "6c", 0.3065, 0, 0.1114], ["O", "6c", 0.3597, 0, 0.4381]], "relaxed_in": "r²SCAN+U (U = 2.5 eV on Fe)", "starting_structure": "a calculated one from the Materials Project"}, "ground_state": {"method": "r²SCAN+U", "program": "dft", "energy_above_hull_meV_per_atom": 25}, "notes_on_the_results": {"notes": ["By their coarse meshes of k-points, the list's energies can be several meV off.", "The crystal lies 25 meV per atom above another structure of this formula, a measured one (COD 2101386) in space group Pnma.", "The magnetic order is undecided, since the lowest states are too close to rank with confidence. One of them has a net moment of 1.7 μB per formula unit, and the values are for another. Spins are opposed in 2/3 of the Fe–Fe pairs at 3.51 Å. The spins form alternating (102) layers, 1.3 Å apart.", "This is the lowest state found from 15 collinear starts. The list's distances and energies, per Fe, are from rougher runs with fewer k-points, on the structure relaxed from parallel spins. With the two compared states relaxed and with the full k-points, this state lies 133 meV per Fe below parallel spins. The order that is lowest in the list has no final run to set against this one, so the pattern of the opposed spins is in doubt. In rougher runs, whose k-points may differ, another magnetic order lies only 0.2 meV per Fe above the one that is given, and has a gap in r²SCAN+U that is about 0.4 eV narrower. The list leaves out further states, from −88 up.", "By our own fit to the orders' energies, the Fe–Fe pairs at 3.52 Å favour opposed spins, yet this order has 1/3 of them parallel. So a non-collinear order, which this search leaves out, is likely to be lower.", "In its magnetic order, a distortion shifts atoms by up to 0.03 Å, which is averaged out in the structure that is given. Before that averaging, Fe has 5 O at 1.92 to 2.05 Å."]}}